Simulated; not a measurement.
{"formula": "Ba8SrB6N12", "space_group": "Pm-3m", "property": "Seebeck coefficient against doping and temperature", "of": {"carriers": "electrons"}, "method": {"name": "Boltzmann equation at a constant relaxation time, on r²SCAN's bands with spin–orbit coupling", "program": "The DFT code and BoltzTraP2 26.3.1", "known_error": "In our only tests with gaps over 1 eV in r²SCAN, on three oxides and TiCoSb, whose gaps reach 2.2 eV, it fell short of all 14 measured coefficients, typically by a third."}, "notes": ["But for a few atoms, the crystal's cell is nearly 2 copies of a smaller one. The smaller cell's bands and phonon branches are folded into this one's zone, so a gap may be direct, or a state or mode lie at Γ, only by that folding.", "BoltzTraP2 interpolated the bands from 31 k-points that symmetry leaves distinct, and misses further points near the edges by about 4 meV.", "Each mass is that of one parabolic band with as many electrons and the same conductivity or Seebeck coefficient.", "While one sign of carrier conducts, the coefficient depends on how the relaxation time changes with energy, and not on its length. The second set of values has scattering in proportion to the density of states, which in doped crystals missed measurements by more, nearly always falling short, and sometimes had the wrong sign.", "Doping only moves the Fermi level in the static crystal's bands, which is crude at 10²¹ per cm³. Phonon drag and polarons are left out, and whether the crystal can be so doped or so heated isn't calculated.", "The remaining notes are on the crystal's structure and ground state.", "The gap in r²SCAN is typically 20 to 30% too narrow, by our tests."], "values": {"net_doping_per_cm3": [1e+18, 1e+19, 1e+20, 1e+21], "seebeck_coefficient_microvolt_per_K": {"300 K": [-423, -245, -141, -50], "600 K": [-601, -406, -234, -98], "900 K": [-685, -487, -298, -136]}, "seebeck_coefficient_with_scattering_by_density_of_states_microvolt_per_K": {"300 K": [-320, -132, -21, -13], "600 K": [-450, -256, -96, -33], "900 K": [-541, -344, -165, -56]}, "conductivity_over_relaxation_time_1e18_per_ohm_m_s": {"300 K": [0.058, 0.55, 4.3, 33], "600 K": [0.042, 0.42, 3.9, 31], "900 K": [0.035, 0.35, 3.4, 28]}, "fermi_level_above_the_conduction_band_bottom_eV": {"300 K": [-0.05, 0.01, 0.1, 0.27], "600 K": [-0.2, -0.08, 0.06, 0.25], "900 K": [-0.38, -0.2, -0.01, 0.23]}, "conductivity_mass_in_electron_masses": {"300 K": [0.48, 0.51, 0.66, 0.86], "600 K": [0.66, 0.67, 0.73, 0.92], "900 K": [0.8, 0.8, 0.83, 1.0]}, "seebeck_mass_in_electron_masses": {"300 K": [0.58, 0.65, 1.2, 1.7], "600 K": [1.1, 1.2, 1.4, 1.8], "900 K": [1.5, 1.5, 1.5, 1.8]}, "highest_power_factor_over_relaxation_time_1e10_W_per_m_K2_s": {"300 K": 11, "600 K": 30, "900 K": 52}, "doping_at_that_power_factor_per_cm3": {"300 K": 3e+20, "600 K": 6e+20, "900 K": 9e+20}, "seebeck_coefficient_at_that_power_factor_microvolt_per_K": {"300 K": -96, "600 K": -125, "900 K": -143}, "with_a_coefficient_of_at_least_100_microvolt_per_K": {"highest_power_factor_over_relaxation_time_1e10_W_per_m_K2_s": {"300 K": 10}, "doping_at_that_power_factor_per_cm3": {"300 K": 3e+20}, "seebeck_coefficient_at_that_power_factor_microvolt_per_K": {"300 K": -101}}, "gap_of_these_bands_eV": 2.55}, "structure": {"cell": {"a": 7.973}, "sites": [["Ba", "8g", 0.2619, 0.2619, 0.2619], ["Sr", "1a", 0, 0, 0], ["B", "3c", 0, 0.5, 0.5], ["B", "3d", 0.5, 0, 0], ["N", "6e", 0.3306, 0, 0], ["N", "6f", 0.1681, 0.5, 0.5]], "relaxed_in": "r²SCAN", "starting_structure": "a calculated one from the Materials Project"}, "ground_state": {"method": "r²SCAN", "program": "dft", "energy_above_hull_meV_per_atom": 0, "magnetic_order": "none"}, "notes_on_the_results": {"notes": ["The bands have a gap of 2.55 eV, against a gap of 2.61 eV without spin–orbit coupling.", "Within 0.3 eV of their bottom, the conduction bands have minima at Γ (one valley) and at Γ (one valley, shared by 2 bands, 0.08 eV higher).", "The highest power factor is sought among the dopings of 10¹⁷ to 10²¹ per cm³ that give the coefficient the carriers' own sign, and leave the Fermi level within 0.5 eV of the gap. At 300 K its coefficient is under 100 μV/K in size, so the carriers' own conduction of heat would leave a poor thermoelectric."]}, "run_times": {"this_property": ["r²SCAN+SOC single point with band energies, 2 runs (27 atoms, 3×3×3 k-mesh): 25 s (bands at 3 k-points) and 76 s (bands at 10 k-points) on 4 vCPUs (Intel Xeon).", "r²SCAN+SOC single point with band energies (27 atoms, 3×3×3 k-mesh, bands at 46 k-points): 45 s on 16 vCPUs (AMD EPYC).", "BoltzTraP2, band interpolation and Boltzmann transport (27 atoms, 19 bands, 31 irreducible k-points): 4 s on 4 vCPUs (AMD EPYC).", "BoltzTraP2, band interpolation and search for valleys (27 atoms, 19 bands, 31 irreducible k-points): 2 s on 4 vCPUs (Intel Xeon).", "Together these used 19 vCPU-minutes."]}}